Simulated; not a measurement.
{"formula": "MnVF4", "space_group": "Cmmm", "property": "lattice thermal conductivity", "of": {"temperature_K": 300}, "method": {"name": "the phonons' Boltzmann equation with three-phonon, four-phonon and isotope scattering but none by spins, and wave-like tunnelling between branches, on forces from r²SCAN+U", "program": "The DFT code, phono3py 4.13 and FourPhonon 1.3, with our own scripts for the force constants", "known_error": "In our test of r²SCAN near 300 K on 44 crystals that are bonded in three dimensions, it lay typically 13% above single crystals' measured values and 50% above polycrystals', and one in ten was off by a factor of 2. None of those was a metal or a magnet, or held hydrogen."}, "notes": ["The crystal is taken as perfectly ordered, and any mixing of its elements on one kind of site, as in a solid solution, would usually lower the conductivity, and greatly if their masses differ widely.", "The conductivity is a mean over directions, for the perfect lattice as it is at 0 K, whether or not that survives to this temperature.", "The force constants were fitted to the forces in 156 randomly displaced supercells, with Born charges found by perturbation theory with PBEsol+U, on the crystal as relaxed in that, with a U of 3.9 eV on Mn and 2.4 eV on V.", "The forces are those of the ferrimagnetic state that was calculated, at 0 K. Heat that the spins carry is left out, and so is their scattering of phonons. That scattering would lower the lattice's part, above all where the spins are disordered. In our test at 300 K, MnF₂, MnO and MnTe, and NiO and Fe₂O₃ with a U, came out at 0.7 to 1.4 times their measured conductivities, but Cr₂O₃ at 3.4 times.", "The strongest bonds set the cubic forces' share, which says little of a loosely held atom.", "The carriers' medians are weighted by the heat that each mode carries, and that of the free path needn't be the product of the other two. These medians follow whichever modes still carry the heat, so more scattering can raise them.", "The carriers' speed along a direction is only its part that way, and the figures that name no direction are of the mean.", "Branches are counted from the lowest at each wavevector.", "The phonons' mesh has 1,666 wavevectors, and a listed mode's share of the heat is that of all its equivalent wavevectors together. The modes nearest Γ also stand for the longer waves that the mesh misses, so their shares, and those of the lowest frequencies, depend on the mesh.", "Tunnelling between branches is in the conductivity, and is left out of the shares of the heat and of the medians.", "An element's sites are numbered in the order in which the structure lists them.", "The heat capacity and the diffusivity too are the vibrations' alone.", "Wavevectors q are in the reciprocal axes of the conventional cell.", "The remaining notes are on the crystal's structure and ground state.", "In our tests on five chlorides and bromides, the gap in r²SCAN with a U was up to 1.5 eV too narrow. We have tested no fluoride, whose gap may be several eV too narrow.", "r²SCAN+U can choose the wrong magnetic order, or give one to a crystal that really has none."], "values": {"conductivity_W_per_m_K": 9.7, "conductivity_by_axis_W_per_m_K": {"a": 7.1, "b": 7.8, "c": 14}, "isotopically_pure_conductivity_W_per_m_K": 9.7, "conductivity_in_100_nm_grains_W_per_m_K": 7.5, "conductivity_by_axis_within_one_100_nm_grain_W_per_m_K": {"a": 5.5, "b": 6.0, "c": 11}, "frequency_below_which_heat_is_carried_in_100_nm_grains_cm-1": {"50%": 102, "90%": 226}, "percent_of_heat_by_the_lowest_three_branches_in_100_nm_grains": 53, "lattice_thermal_diffusivity_mm2_per_s": 3.5, "isochoric_heat_capacity_MJ_per_m3_K": 2.77, "heat_carriers": {"median_free_path_nm": 17, "median_speed_km_per_s": 2.9, "median_lifetime_ps": 5.4, "percent_of_heat_capacity_that_carries_half_the_heat": 3.3}, "heat_carriers_along_the_best_direction": {"median_speed_km_per_s": 2.7, "median_lifetime_ps": 4.8, "percent_of_heat_capacity_that_carries_half_the_heat": 2.3}, "heat_carriers_along_the_worst_direction": {"median_speed_km_per_s": 2.2, "median_lifetime_ps": 5.6, "percent_of_heat_capacity_that_carries_half_the_heat": 1.3}, "frequency_below_which_heat_is_carried_cm-1": {"50%": 90, "90%": 205}, "percent_of_heat_by_frequency_cm-1": {"0 to 50": 23, "50 to 100": 35, "100 to 150": 20, "150 to 200": 11, "200 to 250": 5, "250 to 300": 3, "over 300": 3}, "percent_of_heat_by_branch": {"1": 27, "2": 23, "3": 10, "4": 14, "5": 6, "6": 3, "7 to 18": 17}, "modes_that_carry_the_most_heat": [{"branch": 3, "at": "q = (0, 0, 1/17)", "equivalent_wavevectors": 2, "frequency_cm-1": 42, "speed_km_per_s": 6.9, "lifetime_ps": 37, "percent_of_heat": 1.9}, {"branch": 2, "at": "q = (0, 1/7, 1/17)", "equivalent_wavevectors": 4, "frequency_cm-1": 34, "speed_km_per_s": 3.7, "lifetime_ps": 51, "percent_of_heat": 1.5}, {"branch": 1, "at": "q = (1/7, 1/7, 1/17)", "equivalent_wavevectors": 8, "frequency_cm-1": 33, "speed_km_per_s": 2.9, "lifetime_ps": 47, "percent_of_heat": 1.5}, {"branch": 2, "at": "q = (1/7, 0, 1/17)", "equivalent_wavevectors": 4, "frequency_cm-1": 33, "speed_km_per_s": 3.6, "lifetime_ps": 39, "percent_of_heat": 1.1}, {"branch": 4, "at": "q = (1/7, 1/7, 2/17)", "equivalent_wavevectors": 8, "frequency_cm-1": 96, "speed_km_per_s": 6.2, "lifetime_ps": 8.6, "percent_of_heat": 1.1}, {"branch": 1, "at": "q = (0, 0, 1/17)", "equivalent_wavevectors": 2, "frequency_cm-1": 18, "speed_km_per_s": 2.9, "lifetime_ps": 100, "percent_of_heat": 1.0}, {"branch": 2, "at": "q = (0, 0, 1/17)", "equivalent_wavevectors": 2, "frequency_cm-1": 18, "speed_km_per_s": 2.9, "lifetime_ps": 100, "percent_of_heat": 1.0}, {"branch": 1, "at": "q = (0, 1/7, 1/17)", "equivalent_wavevectors": 4, "frequency_cm-1": 21, "speed_km_per_s": 2.6, "lifetime_ps": 64, "percent_of_heat": 0.9}], "heat_capacity_weighted_anharmonic_linewidth_percent_of_frequency": 2.2, "cubic_forces_at_classical_thermal_displacements_percent_of_harmonic": 22, "four_phonon_percent_of_heat_carrying_phonons_scattering": 14, "tunnelling_percent_of_conductivity": 3}, "structure": {"cell": {"a": 6.849, "b": 6.861, "c": 3.286}, "sites": [["Mn", "2a", 0, 0, 0], ["V", "2c", 0.5, 0, 0.5], ["F", "4g", 0.3085, 0, 0], ["F", "4j", 0, 0.1967, 0.5]], "relaxed_in": "r²SCAN+U (U = 1.7 eV on Mn and 1 eV on V)", "starting_structure": "a calculated one from the Alexandria database"}, "ground_state": {"method": "r²SCAN+U", "program": "dft", "energy_above_hull_meV_per_atom": 3, "magnetic_order": "ferrimagnetic"}, "notes_on_the_results": {"notes": ["The conductivity would be 19% higher without four-phonon scattering, and 1% lower in the relaxation-time approximation.", "Our own correction for the longest sound waves, which phono3py's mesh samples poorly, gives 7% of the conductivity.", "The grains' walls are taken to scatter every phonon. The conductivity in grains includes 0.29 W/(m K) of tunnelling, which was calculated again with the walls' scattering added to the modes' widths. The values by axis within one grain include tunnelling.", "By the fitted force constants, the lowest optical mode at Γ is 53 cm⁻¹, with 100% of its kinetic energy on F (50% on F1 and 50% on F2); and the lowest mode of the waves that double the cell, at q = (1, 0, 1/2), is 54 cm⁻¹, moving the atoms mostly along b, with 52% of its kinetic energy on F (33% on F1 and 18% on F2) and 48% on Mn. A mode can be low because its atoms are heavy, so these shares needn't show which atom is held most loosely.", "A separate calculation of its harmonic spectrum, by frozen waves, found no imaginary mode at its own wavevectors."]}, "run_times": {"this_property": ["Drawing of randomly displaced supercells: 1 s on 4 vCPUs (AMD EPYC).", "r²SCAN+U single point, 98 runs (spin-polarised): from 6 s (30 atoms, 15 k-points) to 27 s (30 atoms, 36 k-points) on 16 vCPUs, summing to 21 min.", "r²SCAN+U single point, 62 runs (spin-polarised): from 18 s (18 atoms, 3×3×3 k-mesh) to 31 s (24 atoms, 18 k-points) on 4 vCPUs (AMD EPYC), summing to 25 min.", "PBEsol+U single point, 2 runs (6 atoms, spin-polarised): 7 s (128 k-points) and 13 s (512 k-points) on 4 vCPUs (AMD EPYC).", "PBEsol+U relaxation (6 atoms, 128 k-points, spin-polarised, 6 steps): 11 s on 4 vCPUs (AMD EPYC).", "PBEsol+U single point with band energies, 2 runs (6 atoms, 512 k-points, spin-polarised): 8 s (bands at 12 k-points) and 15 s (bands at 142 k-points) on 4 vCPUs (AMD EPYC).", "PBEsol+U DFPT permittivity and Born charges with their ground state (6 atoms, 180 k-points, further k-points of its own for the field's response, spin-polarised): 35 s on 4 vCPUs (AMD EPYC).", "phono3py and FourPhonon, phonon Boltzmann transport with three-phonon scattering and randomly sampled four-phonon processes, after a fit of force constants to given forces (6 atoms, 1,666 three-phonon q-points): 2.9 min on 16 vCPUs (AMD EPYC).", "Together these used 8.1 vCPU-hours."]}}